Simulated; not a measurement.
{"formula": "Y2PtSi2", "space_group": "P4/mbm", "property": "band gap", "method": {"name": "HSE06, without phonons or spin–orbit coupling", "program": "our DFT code", "known_error": "In our tests HSE06 closed several narrow gaps, of up to 0.3 eV, and an optical one of 0.75 eV. A zero can also be false where the real crystal has a lower symmetry."}, "caution": "The crystal's structure or ground state is in some doubt; see the notes after the results.", "structure": {"cell": {"a": 6.48, "c": 4.561}, "sites": [["Y", "4g", 0.1739, 0.6739, 0], ["Pt", "2b", 0, 0, 0.5], ["Si", "4h", 0.3657, 0.8657, 0.5]], "relaxed_in": "r²SCAN", "starting_structure": "a calculated one from the Open Quantum Materials Database"}, "values": {"band_gap_eV": 0.0, "band_gap_with_spin_orbit_eV": null}, "ground_state": {"method": "r²SCAN", "program": "our DFT code", "energy_above_hull_meV_per_atom": 58, "band_gap_eV": 0.0, "band_gap_with_spin_orbit_eV": 0.0, "magnetic_order": "none"}, "repeats": [{"of": "relaxation and ground state", "report": ["Where the record gives no value, any figure that this repeat has for it isn't a value either.", "VASP relaxed Y₂PtSi₂ again in r²SCAN, from our DFT code's structure but with its own starting spins, with VASP's own PAW files and energies of the elements. Our DFT code's values are in brackets.", "It has space group P4/mbm, with a = 6.482 Å (6.480 Å), c = 4.558 Å (4.561 Å), and no atom shifted by more than 0.001 Å within the cell.", "Formation energy: −1.076 eV per atom (−1.077).", "Volume: 19.15 Å³ per atom (19.15).", "Gap in r²SCAN: 0.00 eV (0.00).", "VASP gave no result for the gap in HSE06, so that hasn't been repeated."], "run_times": {"this_calculation": ["The learned potential PET-OMat, finite-difference Hessian to precondition DFT's relaxation (10 atoms): 9 s on 4 vCPUs (AMD EPYC)."]}}], "notes_on_the_results": {"notes": ["HSE06 with spin–orbit coupling wasn't run, since so plain a metal would have no gap with it either.", "The remaining notes are on the crystal's structure and ground state.", "Another structure of this formula, one from OQMD in space group C2/m, lies 43 meV per atom below the crystal."]}, "run_times": {"this_property": ["Our DFT code, HSE06 single point with band energies (10 atoms, 108 k-points, bands at 10 k-points): 24 s on 16 vCPUs (AMD EPYC)."]}}